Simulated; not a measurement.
{"formula": "C18H6Br2N2O2", "space_group": "P2_1/c", "property": "electric field gradients and quadrupole couplings", "method": {"name": "r²SCAN+rVV10", "program": "dft", "known_error": "In our tests on 74 crystals, 83 quadrupole couplings of various elements lay typically 10% from the measured ones, and within 25% four times in five, though small ones can be far off."}, "notes": ["The gradients are for atoms at rest. Vzz is the tensor's principal value of largest size. A coupling is the size of eQVzz/h, for the isotope's tabulated quadrupole moment Q (Stone, IAEA, INDC(NDS)-0833, 2021). A site's number counts its element's sites in the structure's order.", "Our tests had no ²H, and no ¹⁴N in a molecule. Where water or a CH₃, NH₃ or NH₄ group turns, a measured coupling is an average, and can be far smaller."], "caution": "The crystal's structure or ground state is in some doubt; see the notes after the results.", "structure": {"cell": {"a": 6.859, "b": 7.586, "c": 14.596, "beta": 114.59}, "sites": [["C", "4e", 0.0027, 0.0455, 0.4146], ["C", "4e", 0.0564, 0.1157, 0.3318], ["C", "4e", 0.1722, 0.0879, 0.5078], ["C", "4e", 0.2687, 0.2014, 0.3844], ["C", "4e", 0.3344, 0.6732, 0.4862], ["C", "4e", 0.3386, 0.1821, 0.4892], ["C", "4e", 0.3918, 0.2152, 0.8428], ["C", "4e", 0.4084, 0.654, 0.59], ["C", "4e", 0.4624, 0.7445, 0.9453], ["H", "4e", 0.1786, 0.6228, 0.4365], ["H", "4e", 0.3349, 0.1959, 0.7623], ["H", "4e", 0.4051, 0.7316, 0.8642], ["O", "4e", 0.0492, 0.6002, 0.2583], ["N", "4e", 0.1724, 0.0432, 0.5963], ["Br", "4e", 0.2328, 0.5395, 0.6434]], "relaxed_in": "r²SCAN+rVV10", "starting_structure": "a measured one from the Crystallography Open Database"}, "values": {"sites": {"C1": {"Vzz_1e21_V_per_m2": 2.68, "asymmetry": 0.51}, "C2": {"Vzz_1e21_V_per_m2": 4.58, "asymmetry": 0.11}, "C3": {"Vzz_1e21_V_per_m2": 2.81, "asymmetry": 0.5}, "C4": {"Vzz_1e21_V_per_m2": 2.33, "asymmetry": 0.4}, "C5": {"Vzz_1e21_V_per_m2": 3.2, "asymmetry": 0.26}, "C6": {"Vzz_1e21_V_per_m2": 2.68, "asymmetry": 0.46}, "C7": {"Vzz_1e21_V_per_m2": 3.44, "asymmetry": 0.29}, "C8": {"Vzz_1e21_V_per_m2": -3.33, "asymmetry": 0.54}, "C9": {"Vzz_1e21_V_per_m2": 3.05, "asymmetry": 0.12}, "H1": {"Vzz_1e21_V_per_m2": 2.84, "asymmetry": 0.04, "isotope": "2H", "quadrupole_coupling_size_MHz": 0.196, "highest_NQR_line_MHz": 0.15}, "H2": {"Vzz_1e21_V_per_m2": 2.73, "asymmetry": 0.06, "isotope": "2H", "quadrupole_coupling_size_MHz": 0.189, "highest_NQR_line_MHz": 0.144}, "H3": {"Vzz_1e21_V_per_m2": 2.83, "asymmetry": 0.04, "isotope": "2H", "quadrupole_coupling_size_MHz": 0.195, "highest_NQR_line_MHz": 0.149}, "O": {"Vzz_1e21_V_per_m2": -17.8, "asymmetry": 0.35, "isotope": "17O", "quadrupole_coupling_size_MHz": 11.0, "highest_NQR_line_MHz": 3.23}, "N": {"Vzz_1e21_V_per_m2": -10.1, "asymmetry": 0.39, "isotope": "14N", "quadrupole_coupling_size_MHz": 4.97, "highest_NQR_line_MHz": 4.21}, "Br": {"Vzz_1e21_V_per_m2": 73.7, "asymmetry": 0.13, "Vzz_axis": "towards a neighbouring C", "isotope": "79Br", "quadrupole_coupling_size_MHz": 550, "highest_NQR_line_MHz": 276}}}, "ground_state": {"method": "r²SCAN+rVV10", "program": "dft", "energy_above_hull_meV_per_atom": 332, "magnetic_order": "none"}, "notes_on_the_results": {"notes": ["Among the atoms of Br, Vzz lies along 2 different directions.", "By Löwdin's projections, Br's p orbital along the axis of Vzz holds 1.19 electrons, and the two across it 1.93 each on average. These counts move charge from anions to cations, so they compare only between sites with like neighbours, and to about 0.03 electron. In our tests such counts followed large changes of a gradient, but not always those of about 10%.", "The remaining notes are on the crystal's structure and ground state.", "In our tests on crystals of molecules, so narrow a gap in r²SCAN+rVV10 was typically 25 to 40% narrower than HSE06's, which may itself be too narrow."]}, "run_times": {"this_property": ["r²SCAN+rVV10 single point with electric field gradients (60 atoms, 75 k-points): 20 s on 16 vCPUs (AMD EPYC).", "r²SCAN+rVV10 single point (60 atoms, 75 k-points): 40 s on 16 vCPUs (Intel Xeon).", "Together these used 16 vCPU-minutes."]}}